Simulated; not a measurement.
{"formula": "Y2Br3", "space_group": "C2/m", "property": "relaxed structure and formation energy", "method": {"name": "r²SCAN+rVV10", "program": "dft"}, "notes": ["A learned potential took the relaxation's first steps, and DFT finished it. No distortion of lower symmetry was looked for, except any that an order of spins or orbitals brings, so the crystal may be unstable against one.", "The hull is built from a list of measured and predicted phases of these elements, in the same method. Most of those were relaxed by a learned potential and then loosely by DFT, which in a few left the potential's cell as it was.", "In our tests the cohesive energies of 22 transition metals missed by 0.4 eV per atom on average, and a compound carries its elements' errors in proportion.", "A label such as Y1 counts that element's sites, in the structure's order.", "The formation energy is relative to hcp Y (ferromagnetic in r²SCAN+rVV10, unlike the real metal; the moments lower that metal by about 40 meV per Y atom) and solid Br₂.", "Our list of phases has no other structure of this formula, so none was compared."], "caution": "Some of these results are doubtful; see the notes after them.", "structure": {"cell": {"a": 16.248, "b": 3.907, "c": 10.637, "beta": 119.17}, "sites": [["Y", "4i", 0.0822, 0, 0.4519], ["Y", "4i", 0.3657, 0, 0.2126], ["Br", "4i", 0.1589, 0, 0.0111], ["Br", "4i", 0.2731, 0, 0.3814], ["Br", "4i", 0.4527, 0, 0.7692]], "relaxed_in": "r²SCAN+rVV10", "before_relaxation": {"source": "a calculated one from the Materials Project", "space_group": "C2/m", "cell": {"a": 16.731, "b": 3.927, "c": 10.85, "beta": 120.46}, "sites": [["Y", "4i", 0.08, 0, 0.4551], ["Y", "4i", 0.3658, 0, 0.2143], ["Br", "4i", 0.1613, 0, 0.0083], ["Br", "4i", 0.2761, 0, 0.3808], ["Br", "4i", 0.4555, 0, 0.7634]]}}, "values": {"formation_energy_eV_per_atom": -1.764, "energy_above_hull_meV_per_atom": 0, "cohesive_energy_eV_per_atom": 4.39, "band_gap_eV": 0.82, "gap_is_direct": false, "least_direct_gap_eV": 0.92, "density_g_per_cm3": 4.7, "volume_Å3_per_atom": 29.48, "magnetic_order": "none", "dimensions_of_bonding": 3, "is_polar": false, "nearest_neighbours_Å": {"Y–Br": 2.85}, "neighbours": {"Y1": "5 Br (2 at 2.89, 2 at 2.90 and 1 at 3.53 Å) and 5 Y (1 at 3.29, 2 at 3.73 and 2 at 3.78 Å)", "Y2": "5 Br at 2.85 to 2.98 Å and 4 Y (2 at 3.73 and 2 at 3.78 Å)", "Br1": "3 Y (2 at 2.95 and 1 at 2.98 Å)", "Br2": "4 Y (1 at 2.85, 2 at 2.90 and 1 at 3.53 Å)", "Br3": "3 Y (1 at 2.86 and 2 at 2.89 Å)"}, "lowest_mixture_of_other_formulas": [{"formula": "YBr2", "space_group": "P6_3/mmc", "share_of_atoms": 0.6, "formation_energy_eV_per_atom": -1.941, "structure_is_by_analogy": true}, {"formula": "YBr", "space_group": "R-3m", "share_of_atoms": 0.4, "formation_energy_eV_per_atom": -1.467, "structure_is_by_analogy": true}], "energy_above_that_mixture_meV_per_atom": -13}, "notes_on_the_results": {"notes": ["Through its 5 Br, Y1 shares edges with 4 Y, and corners with 5 Y (Y–Br–Y 81 to 157°). Through its 5 Br, Y2 shares edges with 2 Y, and corners with 7 Y (Y–Br–Y 81 to 157°).", "The strongest bonds, judged by their lengths, form a three-dimensional network, which would be layers without the Y–Br bonds of 3.53 Å or more.", "No moments survive from a start with parallel spins.", "The band gap is indirect, from a point near k = (0, 0.27, 0) to a point near k = (1, 0.42, 0). The least direct gap lies at a point near k = (0, 0.37, 0). Here k is in the reciprocal axes of the conventional cell.", "At its size, the gap in r²SCAN+rVV10 is typically 20 to 40% too narrow, by our tests, and can be under half the real one."], "on_the_method": {"known_error": "On compounds with a large volume per atom in our tests, it missed measured formation enthalpies by 0.06 eV per atom and volumes by 1.7% on average. Its competing phases and elements may have used any of our builds. Put on one zero, their energies agreed within 0.13 meV per atom in nine of ten, but about one magnetic run in fifty ended in another state."}}, "run_times": {"relaxation_and_ground_state": ["The learned potential PET-MAD, first guess at the structure, which DFT may not use (10 atoms): 14 s on 4 vCPUs (AMD EPYC).", "r²SCAN+rVV10 single point (10 atoms, 36 k-points, spin-polarised): 31 s on 4 vCPUs (Intel Xeon).", "r²SCAN+rVV10 single point, 2 runs (10 atoms): 4 s (144 k-points) and 7 s (160 k-points) on 16 vCPUs (Intel Xeon).", "r²SCAN+rVV10 relaxation (10 atoms, 81 k-points, 8 steps): 7 s on 16 vCPUs (AMD EPYC).", "r²SCAN+rVV10 single point with band energies, 2 runs (10 atoms, 81 k-points): 5 s (bands at 133 k-points) and 11 s (bands at 27 k-points) on 16 vCPUs.", "r²SCAN+rVV10 single point with band energies (10 atoms, 81 k-points, bands at 15 k-points): 13 s on 4 vCPUs (Intel Xeon).", "Together these used 13 vCPU-minutes."]}}